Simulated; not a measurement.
{"formula": "Na3Cd2TcO6", "space_group": "C2/m", "property": "Bader charges", "method": {"name": "r²SCAN, with Bader's analysis of the density", "program": "our DFT code", "known_error": "In our tests on over 100 crystals, our DFT code's and VASP's mean charges of an element differed by 0.01 e in the median, and by about 0.3 e at most, in perchlorates, where our DFT code's match a calculation with all the electrons."}, "notes": ["Sites are numbered by element in the order of the structure's list, and are given only where an element's atoms differ by 0.05 e or more.", "A Bader charge is not an oxidation state: in a salt it's usually smaller, and in an alloy it also counts how the atoms share the space.", "Our own script averages the atoms' charges, and gives any maximum of the density on a bond between two like atoms of a non-metal or metalloid to those atoms.", "The remaining notes are on the crystal's structure and ground state.", "r²SCAN can choose the wrong magnetic order, or give one to a crystal that really has none."], "caution": "The crystal's structure or ground state is in some doubt; see the notes after the results.", "values": {"mean_charges_e": {"Na": 0.87, "Cd": 1.24, "Tc": 2.31, "O": -1.23}, "charges_of_unlike_sites_e": {"O1": -1.21, "O2": -1.24}, "mean_basin_volumes_Å3": {"Na": 8.0, "Cd": 14.6, "Tc": 9.8, "O": 14.1}}, "structure": {"cell": {"a": 5.667, "b": 9.784, "c": 5.681, "beta": 110.15}, "sites": [["Na", "2a", 0, 0, 0], ["Na", "4g", 0, 0.3317, 0], ["Cd", "4h", 0, 0.1682, 0.5], ["Tc", "2d", 0, 0.5, 0.5], ["O", "4i", 0.2834, 0, 0.7054], ["O", "8j", 0.2168, 0.3543, 0.7173]], "relaxed_in": "r²SCAN", "starting_structure": "a calculated one from the Alexandria database"}, "ground_state": {"method": "r²SCAN", "program": "our DFT code", "energy_above_hull_meV_per_atom": 29, "magnetic_order": "antiferromagnetic"}, "notes_on_the_results": {"notes": ["The remaining notes are on the crystal's structure and ground state.", "In its magnetic order, a distortion strains the crystal by up to 0.3% and shifts atoms by up to 0.04 Å, which is averaged out in the structure that is given.", "Without a U, the gap in r²SCAN of a compound with moments on an open d shell can be several times too narrow."]}, "run_times": {"this_property": ["Our DFT code, r²SCAN single point with Bader charges (24 atoms, 144 k-points, spin-polarised): 87 s on 16 vCPUs (Intel Xeon)."]}}